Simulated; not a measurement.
{"formula": "Mg2Ag2Sn", "space_group": "P4/mbm", "property": "orbital make-up of the electronic states", "method": {"name": "r²SCAN, with Löwdin's projections of the states", "program": "our DFT code", "known_error": "In our tests on 61 crystals, our DFT code and VASP agreed within 0.05 eV on a centre and 1 point on a share nine times in ten, but another choice of orbitals often changes a share by 10 to 60% of itself, and typically moves a centre by 0.1 eV, or by 0.3 for an early metal's d and 0.7 for a metal's p."}, "notes": ["Our DFT code projects the states on free atoms' orbitals, made orthogonal by Löwdin's method, and our own script averages over energy, so counts and shares are approximate.", "A shell's centre is the mean energy of the middle 80% of its filled states, over all its element's atoms, and its marks are the means around their 10% and 90% points. Its count includes its share of the bonds, so a formally empty shell has one too.", "Energies are from the Fermi level, and states are counted down to −12 eV, or −17 for Sn 5s and Sn 5p. A shell may have gaps between its marks, so its centre is a mean and needn't be a level. Weight in a distant band can pull a mark far out, and the centre too.", "Densities of states are of both spins, and are converged to about 5%, except beside narrow peaks and in dips. Those at the Fermi level are averaged over about 0.1 eV, so beside a steep edge they take in its tail.", "These states are calculated without spin–orbit coupling, which would split Sn 5p."], "caution": "Some of these results are doubtful; see the notes after them.", "values": {"filled_shells": {"Ag 4d": {"electrons_per_atom": 9.9, "centre_eV": -5.62, "lower_mark_eV": -6.3, "upper_mark_eV": -4.8}, "Sn 5s": {"electrons_per_atom": 1.8, "centre_eV": -7.16, "lower_mark_eV": -9.4, "upper_mark_eV": -2.3}, "Sn 5p": {"electrons_per_atom": 3.4, "centre_eV": -3.02, "lower_mark_eV": -6.5, "upper_mark_eV": -0.6}}, "states_at_the_fermi_level_per_eV_per_atom": 0.31, "mean_states_per_eV_per_atom_in_ranges_from_the_fermi_level": {"−1.5 to 0 eV": 0.3, "−0.3 to 0 eV": 0.29, "0 to 0.3 eV": 0.32, "0 to 1.5 eV": 0.34}, "shares_at_the_fermi_level_percent": {"Sn 5p": 26, "Sn 5s": 5, "Ag 4d": 4, "the rest": 66}, "states_at_the_fermi_level_per_eV_per_atom_of_its_element": {"Ag 4d": 0.029, "Sn 5s": 0.072, "Sn 5p": 0.39}}, "structure": {"cell": {"a": 7.802, "c": 3.28}, "sites": [["Mg", "4g", 0.1661, 0.6661, 0], ["Ag", "4h", 0.3705, 0.8705, 0.5], ["Sn", "2b", 0, 0, 0.5]], "relaxed_in": "r²SCAN", "starting_structure": "a calculated one from the Alexandria database"}, "ground_state": {"method": "r²SCAN", "program": "our DFT code", "energy_above_hull_meV_per_atom": 77, "magnetic_order": "none"}, "notes_on_the_results": {"notes": ["Within 1.5 eV of the Fermi level the density of states, per eV and atom and averaged over about 0.1 eV, is highest (0.41) at +0.85 eV. Within 1.5 eV of the Fermi level it is lowest (0.26) at the lower end of that range.", "The rest of the states lies in shells that aren't named, such as most elements' outer s, or in no orbital, as between the atoms. At the Fermi level it is so large that the named shells are a poor description. Most metals' empty p shells aren't projected on, so their neighbours' counts and shares take in part of that weight."]}, "run_times": {"this_property": ["Our DFT code, r²SCAN single point with density of states (10 atoms, 275 k-points, 1,620-point k-mesh for the density of states): 20 s on 16 vCPUs (AMD EPYC)."]}}